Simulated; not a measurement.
{"formula": "AgMgF3", "space_group": "R-3", "property": "spin–orbit splittings at the band edges", "method": {"name": "r²SCAN with spin–orbit coupling", "program": "our DFT code", "known_error": "In our tests on 11 semiconductors with no atom heavier than tellurium, r²SCAN's split-off energies were typically 5% under the measured ones (in Carrier and Wei, arXiv:cond-mat/0403409), while its gaps are usually too narrow, and its spin splittings have had only one test against measurement (Sakano et al., arXiv:1205.3005)."}, "notes": ["The bands, and so the gap, were made self-consistent with spin–orbit coupling, with no atom moved.", "The crystal has an inversion, which with time reversal keeps every level twofold, so no band's spins are split.", "The remaining notes are on the crystal's structure and ground state.", "r²SCAN puts Cu's and Ag's filled d levels too high, so such a compound's gap is typically 1 to 2 eV too narrow, and can close."], "structure": {"cell": {"a": 5.293, "c": 16.491}, "sites": [["Ag", "6c", 0, 0, 0.1443], ["Mg", "6c", 0, 0, 0.339], ["F", "18f", 0.0095, 0.3874, 0.9329]], "relaxed_in": "r²SCAN", "starting_structure": "a calculated one from the Alexandria database"}, "values": {"r²SCAN_gap_without_the_coupling_eV": 2.47, "r²SCAN_gap_with_the_coupling_eV": 2.39, "valence_top_at": "Γ", "conduction_bottom_at": "Γ", "valence_spin_splitting_meV": 0, "valence_spin_splitting_coefficient_α_eV_Å": 0, "conduction_spin_splitting_meV": 0, "conduction_spin_splitting_coefficient_α_eV_Å": 0}, "ground_state": {"method": "r²SCAN", "program": "our DFT code", "energy_above_hull_meV_per_atom": 46, "magnetic_order": "none"}, "repeats": [{"of": "a study of the band edges with spin–orbit coupling", "report": ["VASP calculated the crystal again in r²SCAN with spin–orbit coupling, self-consistently and with no atom moved. VASP's levels were taken at the k-points of our DFT code's edges. The bands without the coupling are our DFT code's.", "Band gap with the coupling: 2.39 eV, direct, at Γ.", "Without the coupling, neither edge is a threefold level that lies clear of the other bands, so no split-off energy is given.", "The crystal has an inversion, which with time reversal keeps every level twofold, so no band's spins are split."]}], "notes_on_the_results": {"notes": ["Without the coupling, neither edge is a threefold level that lies clear of the other bands, so no split-off energy is given.", "The remaining notes are on the crystal's structure and ground state.", "The crystal lies 46 meV per atom above another structure of this formula, one from the Materials Project in space group R-3c."]}, "run_times": {"this_property": ["Our DFT code, r²SCAN+SOC single point with band energies (10 atoms, 81 k-points, with a search for the band edges over many further k-points): 9 s on 16 vCPUs (AMD EPYC)."]}}